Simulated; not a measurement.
{"formula": "Zn4Ga4Sn", "space_group": "C2/m", "property": "relaxed structure and formation energy", "method": {"name": "r²SCAN", "program": "dft", "known_error": "On alloys and other crystals with few anions or none in our tests, it missed measured formation enthalpies by 0.05 eV per atom and volumes by 1.5% on average. Its competing phases and elements may have used any of our builds. Put on one zero, their energies agreed within 0.13 meV per atom in nine of ten, but about one magnetic run in fifty ended in another state."}, "notes": ["A learned potential took the relaxation's first steps, and DFT finished it. No distortion of lower symmetry was looked for, except any that an order of spins or orbitals brings, so the crystal may be unstable against one.", "The values with spin–orbit coupling rest on a further run, with no atom moved. All the others leave it out.", "The hull is built from a list of measured and predicted phases of these elements, in the same method. Most of those were relaxed by a learned potential and then loosely by DFT, which in a few left the potential's cell as it was.", "The states at the Fermi level are averaged over about 0.1 eV.", "A label such as Zn1 counts that element's sites, in the structure's order.", "The formation energy is relative to hcp Zn, α-Ga and grey Sn.", "Our list of phases has no other structure of this formula, so none was compared.", "r²SCAN puts grey tin, the reference for Sn, about 0.1 eV per atom too far below white tin, the metal (against the real difference in Mehl et al., arXiv:2010.07168). So a metal's formation energy can be about 0.1 eV too high for each Sn atom, as our fit to measured intermetallics also finds, with a wide scatter. That changes its energy above the hull only where elemental Sn is a competing phase."], "caution": "Some of these results are doubtful; see the notes after them.", "values": {"formation_energy_eV_per_atom": 0.1, "energy_above_hull_meV_per_atom": 100, "cohesive_energy_eV_per_atom": 2.18, "band_gap_eV": 0.0, "states_at_fermi_level_per_eV_per_atom": 0.31, "unenhanced_sommerfeld_coefficient_mJ_per_K2_per_mol_of_atoms": 0.74, "density_g_per_cm3": 6.87, "volume_Å3_per_atom": 17.7, "magnetic_order": "none", "formation_energy_with_spin_orbit_eV_per_atom": 0.101, "band_gap_with_spin_orbit_eV": 0.0, "states_at_fermi_level_with_spin_orbit_per_eV_per_atom": 0.31, "dimensions_of_bonding": 3, "is_polar": false, "nearest_neighbours_Å": {"Zn–Zn": 2.56, "Ga–Ga": 2.58, "Zn–Sn": 2.8}, "neighbours": {"Zn1": "5 Zn (1 at 2.56, 2 at 2.73 and 2 at 2.82 Å) and 4 Ga (2 at 2.67 and 2 at 2.72 Å)", "Zn2": "5 Zn (1 at 2.56, 2 at 2.73 and 2 at 2.82 Å), 4 Ga (2 at 2.78 and 2 at 3.00 Å) and 1 Sn at 2.80 Å", "Ga": "3 Ga (1 at 2.58, 1 at 2.73 and 1 at 2.74 Å), 5 Zn at 2.67 to 3.32 Å and 2 Sn at 2.86 and 3.47 Å", "Sn": "2 Zn at 2.80 Å and 8 Ga (4 at 2.86 and 4 at 3.47 Å)"}, "lowest_mixture_of_other_formulas": [{"formula": "Ga", "share_of_atoms": 0.444}, {"formula": "Zn", "share_of_atoms": 0.444}, {"formula": "Sn", "share_of_atoms": 0.111}], "energy_above_that_mixture_meV_per_atom": 100}, "structure": {"cell": {"a": 8.013, "b": 9.81, "c": 4.207, "beta": 105.58}, "sites": [["Zn", "4g", 0, 0.3693, 0], ["Zn", "4i", 0.3346, 0, 0.4287], ["Ga", "8j", 0.1664, 0.1991, 0.6954], ["Sn", "2a", 0, 0, 0]], "relaxed_in": "r²SCAN", "before_relaxation": {"source": "a calculated one from the Alexandria database", "space_group": "C2/m", "cell": {"a": 9.601, "b": 8.813, "c": 4.246, "beta": 113.88}, "sites": [["Zn", "4g", 0, 0.3488, 0], ["Zn", "4i", 0.3484, 0, 0.3617], ["Ga", "8j", 0.1758, 0.1765, 0.6793], ["Sn", "2a", 0, 0, 0]]}}, "notes_on_the_results": {"notes": ["The crystal's relaxation moved far from the starting structure.", "No lower state came from starting with parallel spins."]}, "run_times": {"relaxation_and_ground_state": ["The learned potential PET-MAD, first guess at the structure, which DFT may not use (9 atoms): 14 s on 4 vCPUs (AMD EPYC).", "r²SCAN single point, 2 runs (9 atoms): 12 s (225 k-points, light settings) and 13 s (75 k-points, spin-polarised) on 4 vCPUs (AMD EPYC).", "r²SCAN single point, 3 runs (9 atoms): from 8 s (540 k-points) to 9 s (225 k-points, spin-polarised, light settings) on 16 vCPUs (AMD EPYC), summing to 25 s.", "r²SCAN relaxation, 3 runs (9 atoms): from 13 s (256 k-points, 7 steps) to 21 s (288 k-points, 15 steps) on 16 vCPUs (AMD EPYC), summing to 52 s.", "r²SCAN single point with band energies (9 atoms, 288 k-points, bands at 407 k-points): 20 s on 16 vCPUs (AMD EPYC).", "r²SCAN single point with density of states (9 atoms, 120 k-points, 960-point k-mesh for the density of states): 13 s on 16 vCPUs (AMD EPYC).", "r²SCAN+SOC single point with density of states (9 atoms, 120 k-points, 960-point k-mesh for the density of states): 42 s on 16 vCPUs (AMD EPYC).", "Together these used 43 vCPU-minutes."]}}